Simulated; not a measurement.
{"formula": "MnFe2(PO4)3", "space_group": "Pm", "property": "relaxed structure and formation energy", "method": {"name": "r²SCAN+U (U = 1.7 eV on Mn and 2.5 eV on Fe)", "program": "dft", "known_error": "On oxides and halides with a U in our tests, it missed measured formation enthalpies by 0.03 eV per atom and volumes by 1% on average. Its competing phases and elements may have used any of our builds. Put on one zero, their energies agreed within 0.13 meV per atom in nine of ten, but about one magnetic run in fifty ended in another state."}, "notes": ["A learned potential took the relaxation's first steps, and DFT finished it. No distortion of lower symmetry was looked for, except any that an order of spins or orbitals brings, so the crystal may be unstable against one.", "The hull is built from a list of measured and predicted phases of these elements, in the same method. Most of those were relaxed by a learned potential and then loosely by DFT, which in a few left the potential's cell as it was.", "The energies of the metals with a U, and of O₂, F₂ and Cl₂, each have a shift that is fitted to measured formation enthalpies.", "A label such as Mn1 counts that element's sites, in the structure's order.", "The formation energy is relative to Mn's fitted energy, Fe's fitted energy, black P (measured enthalpies usually start from red P or else from white P, which lies higher) and O₂'s fitted energy.", "In our tests on oxides, the gap in r²SCAN with a U missed measured ones by 0.5 eV on average, and was about as often too wide as too narrow.", "r²SCAN+U can choose the wrong magnetic order, or give one to a crystal that really has none."], "caution": "Some of these results are doubtful; see the notes after them.", "values": {"formation_energy_eV_per_atom": -2.237, "energy_above_hull_meV_per_atom": 8, "band_gap_eV": 1.51, "density_g_per_cm3": 3.64, "volume_Å3_per_atom": 11.44, "magnetic_order": "antiferromagnetic", "kind_of_order_is_decided_in_this_method": true, "net_moment_μB_per_formula_unit": 0.0, "dimensions_of_bonding": 3, "is_polar": true, "nearest_neighbours_Å": {"P–O": 1.51, "Mn–O": 1.86, "Fe–O": 1.91}, "neighbours": {"Mn1, Mn2 and Mn3": "6 O (4 at 1.86 to 2.01 and 2 at 2.28 to 2.31 Å) [MnO₆ octahedron, uneven bonds, angles 63 to 122°]", "Fe1, Fe2, Fe3, Fe4 and Fe5": "6 O at 1.91 to 2.16 Å [FeO₆ octahedron, uneven bonds, angles 67 to 117°]", "P1, P2, P3, P4, P5, P6, P7 and P8": "4 O at 1.51 to 1.57 Å", "O1, O2, O3, O4, O10 and O19": "1 P at 1.53 to 1.54 Å and 1 Mn at 1.86 to 1.89 Å (P–O–Mn 131 to 138°)", "O5, O6, O7, O8, O9, O17, O18, O20, O27 and O28": "1 P at 1.51 to 1.52 Å and 1 Fe at 1.91 to 1.95 Å (P–O–Fe 135 to 141°)", "O11, O14, O22 and O23": "1 P at 1.56 to 1.57 Å and 2 Fe at 2.05 to 2.15 Å", "O12, O13, O15 and O16": "1 P at 1.56 to 1.57 Å, 1 Mn at 2.00 to 2.01 Å and 1 Fe at 2.14 to 2.16 Å", "O21, O24, O25 and O26": "1 P at 1.55 Å, 1 Fe at 2.01 to 2.02 Å (P–O–Fe 125 to 126°) and 1 Mn at 2.28 to 2.31 Å"}, "shortest_distances_of_other_pairs_Å": {"Mn–Fe": 3.76, "Fe–Fe": 3.81}, "lowest_mixture_of_other_formulas": [{"formula": "FePO4", "space_group": "P-1", "share_of_atoms": 0.667, "formation_energy_eV_per_atom": -2.197, "structure_is_from": "the Materials Project"}, {"formula": "MnPO4", "space_group": "P2_1/c", "share_of_atoms": 0.333, "formation_energy_eV_per_atom": -2.34, "structure_is_by_analogy": true}], "energy_above_that_mixture_meV_per_atom": 8}, "structure": {"cell": {"a": 4.801, "b": 17.541, "c": 9.78, "beta": 90.37}, "sites": [["Mn", "1a", 0.0014, 0, 0.0006], ["Mn", "1a", 0.3496, 0, 0.4998], ["Mn", "2c", 0.3514, 0.3334, 0.4982], ["Fe", "1b", 0.4742, 0.5, 0.942], ["Fe", "1b", 0.87, 0.5, 0.4397], ["Fe", "2c", 0.4771, 0.1667, 0.9414], ["Fe", "2c", 0.869, 0.1672, 0.4396], ["Fe", "2c", 0.9747, 0.3336, 0.9907], ["P", "1a", 0.5223, 0, 0.8149], ["P", "1a", 0.8264, 0, 0.3135], ["P", "1b", 0.0301, 0.5, 0.1226], ["P", "1b", 0.3226, 0.5, 0.6232], ["P", "2c", 0.0308, 0.1682, 0.1235], ["P", "2c", 0.321, 0.1667, 0.6233], ["P", "2c", 0.5234, 0.3335, 0.8089], ["P", "2c", 0.8228, 0.3337, 0.3138], ["O", "1a", 0.1426, 0, 0.3382], ["O", "1a", 0.2066, 0, 0.8395], ["O", "1a", 0.5694, 0, 0.6605], ["O", "1a", 0.779, 0, 0.1586], ["O", "1b", 0.0929, 0.5, 0.2742], ["O", "1b", 0.2619, 0.5, 0.775], ["O", "1b", 0.6324, 0.5, 0.5984], ["O", "1b", 0.7189, 0.5, 0.0969], ["O", "2c", 0.0936, 0.1682, 0.2752], ["O", "2c", 0.139, 0.3336, 0.3389], ["O", "2c", 0.1768, 0.2358, 0.0476], ["O", "2c", 0.1698, 0.099, 0.5494], ["O", "2c", 0.1703, 0.2344, 0.5494], ["O", "2c", 0.1758, 0.4319, 0.0473], ["O", "2c", 0.1715, 0.4323, 0.5496], ["O", "2c", 0.1792, 0.1, 0.0499], ["O", "2c", 0.2128, 0.3336, 0.833], ["O", "2c", 0.2604, 0.167, 0.775], ["O", "2c", 0.582, 0.3333, 0.6557], ["O", "2c", 0.6307, 0.1664, 0.5977], ["O", "2c", 0.6673, 0.0688, 0.8852], ["O", "2c", 0.6732, 0.2656, 0.8827], ["O", "2c", 0.6728, 0.4014, 0.8828], ["O", "2c", 0.6822, 0.0688, 0.383], ["O", "2c", 0.6794, 0.265, 0.3847], ["O", "2c", 0.68, 0.4026, 0.3844], ["O", "2c", 0.7199, 0.1677, 0.0978], ["O", "2c", 0.7741, 0.3337, 0.1603]], "relaxed_in": "r²SCAN+U (U = 1.7 eV on Mn and 2.5 eV on Fe)", "before_relaxation": {"source": "a calculated one from the Materials Project", "space_group": "Pm", "cell": {"a": 4.87, "b": 17.817, "c": 9.889, "beta": 90.37}, "sites": [["Mn", "1a", 0, 0, 0], ["Mn", "1a", 0.3508, 0, 0.4993], ["Mn", "2c", 0.3515, 0.3334, 0.4993], ["Fe", "1b", 0.4726, 0.5, 0.9431], ["Fe", "1b", 0.8715, 0.5, 0.4404], ["Fe", "2c", 0.4743, 0.1662, 0.9419], ["Fe", "2c", 0.8715, 0.1669, 0.4404], ["Fe", "2c", 0.9747, 0.3334, 0.9922], ["P", "1a", 0.5217, 0, 0.8138], ["P", "1a", 0.8261, 0, 0.3133], ["P", "1b", 0.0265, 0.5, 0.123], ["P", "1b", 0.3256, 0.5, 0.6231], ["P", "2c", 0.0259, 0.1677, 0.1233], ["P", "2c", 0.3253, 0.1667, 0.6231], ["P", "2c", 0.5231, 0.3333, 0.8114], ["P", "2c", 0.8247, 0.3334, 0.3141], ["O", "1a", 0.1409, 0, 0.3361], ["O", "1a", 0.2075, 0, 0.8365], ["O", "1a", 0.5739, 0, 0.6598], ["O", "1a", 0.7744, 0, 0.1587], ["O", "1b", 0.0876, 0.5, 0.2746], ["O", "1b", 0.2664, 0.5, 0.7749], ["O", "1b", 0.6331, 0.5, 0.5978], ["O", "1b", 0.717, 0.5, 0.0968], ["O", "2c", 0.0877, 0.1667, 0.2749], ["O", "2c", 0.1397, 0.3333, 0.3372], ["O", "2c", 0.1723, 0.2349, 0.049], ["O", "2c", 0.1728, 0.0997, 0.5494], ["O", "2c", 0.1728, 0.2336, 0.5493], ["O", "2c", 0.1727, 0.4324, 0.0488], ["O", "2c", 0.1728, 0.4331, 0.5497], ["O", "2c", 0.1766, 0.1005, 0.0493], ["O", "2c", 0.2146, 0.3334, 0.8359], ["O", "2c", 0.2646, 0.1672, 0.7745], ["O", "2c", 0.582, 0.3333, 0.6583], ["O", "2c", 0.6329, 0.1665, 0.5975], ["O", "2c", 0.6646, 0.0686, 0.8837], ["O", "2c", 0.6723, 0.2657, 0.8843], ["O", "2c", 0.6723, 0.4009, 0.8843], ["O", "2c", 0.6844, 0.0685, 0.383], ["O", "2c", 0.684, 0.2648, 0.3847], ["O", "2c", 0.684, 0.4019, 0.3847], ["O", "2c", 0.7171, 0.1667, 0.0971], ["O", "2c", 0.7732, 0.3334, 0.1608]]}}, "notes_on_the_results": {"notes": ["Through its 6 O, each Mn shares an edge with 1 P, and corners with 4 Fe and 4 P. Through their 6 O, Fe1 and Fe5 each share an edge with 1 P, and corners with 4 Fe (Fe–O–Fe 130 to 131°) and 4 P. Through their 6 O, Fe2 and Fe4 each share an edge with 1 P, and corners with 4 Mn and 4 P. Through its 6 O, Fe3 shares an edge with 1 P, and corners with 2 Mn, 2 Fe (Fe–O–Fe 130 to 131°) and 4 P. Through its 4 O, each P shares edges with 0 to 1 Mn and 0 to 1 Fe, and corners with 0 to 2 Mn and 2 to 4 Fe.", "The FePO₄ in the mixture lies 17 meV per atom below a measured form, which is in space group P3_121 (COD 1518115).", "No other structure of this formula was found to lie lower.", "Occupations of the d shells' natural orbitals, out of 1 for each spin, with U = 2.5 eV on Fe and 1.7 eV on Mn: Mn1, majority 0.99 × 4, 0.42 and minority 0.23, 0.12, 0.09, 0.07, 0.06; Mn2, majority 0.99 × 4, 0.43 and minority 0.23, 0.12, 0.09, 0.07, 0.06; Mn3, majority 0.99 × 4, 0.42 and minority 0.23, 0.12, 0.09, 0.06 × 2; Fe1, majority 1.00 × 2, 0.99 × 3 and minority 0.23, 0.20, 0.10 × 2, 0.08. Other sites are left out.", "The electrons with a U may settle in several states, and this is the lowest that a search found in this cell.", "Whether the band gap is direct is left open, since the calculated cell, of 144 atoms, is nearly 6 copies of a smaller one, whose bands it folds together."]}, "run_times": {"relaxation_and_ground_state": ["The learned potential PET-OMat, first guess at the structure, which DFT may not use (72 atoms): 17 s on 4 vCPUs (Intel Xeon).", "r²SCAN+U single point, 64 runs (spin-polarised): from 16 s (72 atoms, 8 k-points, light settings) to 5.6 min (144 atoms, 28 k-points) on 16 vCPUs, summing to 44 min.", "r²SCAN+U search for the lowest filling of the orbitals, 2 runs (spin-polarised, light settings): 2.6 min (144 atoms, 3 k-points) and 5.3 min (72 atoms, 6 k-points) on 16 vCPUs.", "r²SCAN+U relaxation, 3 runs (spin-polarised, 6 steps): from 69 s (72 atoms, 12 k-points) to 2.2 min (144 atoms, 6 k-points) on 16 vCPUs (AMD EPYC), summing to 4.5 min.", "r²SCAN+U single point with band energies, 2 runs (144 atoms, 28 k-points, spin-polarised): 9.1 min (bands at 22 k-points) and 12 min (bands at 34 k-points) on 16 vCPUs.", "Together these used 21 vCPU-hours."]}}